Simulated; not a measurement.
{"fragment": "cyclo[C(CCH)CHCHCHCH]", "formula": "C7H5", "face": "Mo(110)", "about": "Part of a network of reactions for the thermal atomic layer deposition of Mo on itself. The slab was cut from the crystal at rev-vdW-DF2's lattice (a = 3.149 Å), and is 6.7 Å thick, with its lowest 50% of atoms held. In rev-vdW-DF2's tests of this slab with Cl, CO and an adatom, a finer k-mesh than the energies' moved an energy of adsorption by up to 0.03 eV (1.5%), a wider cell (where the site was the same) by 0.02 eV (0.8%), and more held layers by 0.02 eV (0.9%), where the percentages are of those energies' mean size. ", "method": "Plane-wave PAW DFT. rev-vdW-DF2 made the structures and vibrations, from starts that learned potentials proposed, and r²SCAN+rVV10, optB88-vdW and RPBE are single points on those structures. optB88-vdW is close kin to rev-vdW-DF2, so their agreement shows little, and RPBE has no dispersion, so it binds large fragments too weakly. A star marks what is adsorbed. Each fragment is alone in its cell on a clean face, where a film that grows is crowded and rough. Energies are electronic, with no zero-point energy unless they say so. The slab is Mo64, with its lowest 32 atoms held, in a cell of 1.12 nm² by 22.5 Å, with a dipole correction. Its k-mesh is 2×2 shifted for structures and 3×3 for energies, which are extrapolated from a Gaussian smearing of 0.2 eV. Each energy had a search for lower electronic states. rev-vdW-DF2's also tested for a magnet, and the other methods have spin only where it found one. Free molecules and solids were relaxed in rev-vdW-DF2 too, in cells and meshes of their own, and each method has one cutoff for them and the slab. Atoms count as bonded within 1.22 times the sum of their covalent radii plus 0.1 Å, and hollows of different stacking aren't told apart. Wavenumbers are with the slab held still, so by the reduced mass the stretch of a bond to one of its atoms is too low, by up to about half where that atom is much the lighter.", "search": "The learned potential PET-MAD relaxed 112 starts, which were made by docking it at random sites. It then tried 96 changes to the lowest. Another learned potential relaxed 144 more starts. DFT relaxed 5 of the proposed structures.", "known_errors": ["Against 9 binding energies of H, O and small molecules on Ru, Rh and Ir, derived from measurements, the mean absolute error was 0.33 eV (29% of the mean size) in rev-vdW-DF2, 0.49 (43%) in r²SCAN+rVV10, 0.33 (29%) in optB88-vdW and 0.29 (25%) in RPBE. In rev-vdW-DF2, all of them were too strong. RPBE's error is mostly that of NH₃ and two alkanes, which it binds too weakly or not at all. In rev-vdW-DF2, 7 differences between them of over 0.2 eV (0.61 on average) were 25% off, and 100% had the right sign. So rev-vdW-DF2 missed our pass mark (0.2 eV and 25%, with differences under 50% off and 85% right in sign). Trends between faces are barely tested. No measured case had a halogen, a precursor or a large ligand, or was on Mo or a compound.", "A random 75 early fragments were searched again, about three times as hard and from another seed. In rev-vdW-DF2 that found a state over 0.1 eV lower (3% of a mean formation energy) in 6 of them, by at most 0.8 eV. The larger ones among them had had about 50 to 65 starts on PET-MAD, where later ones have 112."], "first_starts_that_became_something_else_on_PET-MAD": {"cyclo[C(CCH)CCHCHCH]* + H*": 3, "cyclo[C(CCH)CHCCHCH]* + H*": 2, "cyclo[C(C)CH(CH)CHCHCH]*": 1}, "formation_energy_eV": {"reaction": "7 CH4(g) → cyclo[C(CCH)CHCHCHCH]* + 11.5 H2(g)", "rev-vdW-DF2": 5.11, "r²SCAN+rVV10": 5.88, "optB88-vdW": 5.31, "RPBE": 7.6, "range": "2.49 eV, 42% of their mean size (0.77 eV without RPBE)", "signs": "agree"}, "in_rev-vdW-DF2": {"bonded": "C to 3 Mo (×2); C to 1 Mo (×3); C to 2 Mo (×2)", "bonds_to_the_slab_Å": {"C1–Mo(s)": [2.16, 2.31, 2.34], "C3–Mo(s)": [2.19, 2.2, 2.35], "C4–Mo(s)": [2.29], "C5–Mo(s)": [2.34, 2.67], "C7–Mo(s)": [2.4, 2.56], "C9–Mo(s)": [2.21], "C11–Mo(s)": [2.43]}, "own_bonds_Å": {"C1–C3": 1.43, "C3–C4": 1.44, "C4–C5": 1.5, "C5–C7": 1.49, "C7–C9": 1.47, "C4–C11": 1.44, "C9–C11": 1.46}, "bader_charge_e": -1.88, "bader_charges_e": {"C1": -0.59, "C3": -0.57, "C4": -0.09, "C5": -0.28, "C7": -0.24, "C9": -0.2, "C11": -0.18}, "work_function_eV": {"clean": 4.84, "with_it": 4.19}, "d_band_centre_of_the_bonded_atoms_when_clean_eV": -0.21, "largest_move_of_a_slab_atom_Å": 0.2, "wavenumbers_cm-1": "135 173 211 233 298 319 396 431 448 519 538 588 646 678 716 742 745 774 853 874 907 954 1012 1017 1053 1146 1181 1237 1271 1286 1371 2942 3017 3055 3059 3086", "poses_and_their_eV_above_it_on_the_structures_mesh": [["C to 3 Mo (×2); C to 1 Mo (×3); C to 2 Mo (×2)", 0.0], ["C to 3 Mo (×2); C to 1 Mo (×3); C to 2 Mo (×2)", 0.1], ["C to 3 Mo (×2); C to 2 Mo (×2); C to 1 Mo (×3)", 0.44]], "structure_Å": "C1 0.00 0.00 1.59; H2 -0.40 0.19 2.60; C3 1.23 -0.72 1.51; C4 1.69 -1.95 2.11; C5 0.78 -3.14 2.11; H6 -0.12 -3.14 2.74; C7 1.69 -4.31 2.17; H8 1.37 -5.24 2.64; C9 3.08 -3.85 2.35; H10 3.78 -4.37 3.00; C11 3.06 -2.39 2.22; H12 3.88 -1.75 2.56; Mo(s) -0.38 -1.76 0.14; Mo(s) -1.25 0.90 0.07; Mo(s) 1.52 0.91 0.07; Mo(s) 2.47 -1.67 -0.02; Mo(s) 0.61 -4.22 0.04; Mo(s) 3.32 -4.30 0.20"}, "run_times": ["a search for a fragment's poses with the learned potential PET-MAD (76 atoms): 387 s on 16 vCPUs (AMD EPYC).", "relaxations with a learned potential, and not DFT (76 atoms): 23 s on one shared H100.", "rev-vdW-DF2 relaxation of a slab, 6 runs (64 to 76 atoms): 29 to 284 s each on 16 vCPUs (AMD EPYC, Intel Xeon).", "rev-vdW-DF2 single point on a slab, with a search for lower electronic states, 3 runs (64 to 76 atoms): 19 to 534 s each on 16 vCPUs (AMD EPYC).", "r²SCAN+rVV10 single point on a slab, with a search for lower electronic states, 2 runs (64 to 76 atoms): 123 to 214 s each on 16 vCPUs (AMD EPYC, Intel Xeon).", "optB88-vdW single point on a slab, with a search for lower electronic states, 2 runs (64 to 76 atoms): 37 to 49 s each on 16 vCPUs (AMD EPYC, Intel Xeon).", "RPBE single point on a slab, with a search for lower electronic states, 2 runs (64 to 76 atoms): 32 to 49 s each on 16 vCPUs (AMD EPYC).", "rev-vdW-DF2 force constants of an adsorbate by finite differences in the DFT code, 2 runs (76 atoms): 457 to 973 s each on 16 vCPUs (AMD EPYC)."]}